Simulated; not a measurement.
{"formula": "ScRu2Si", "space_group": "Cmcm", "property": "electric field gradients and quadrupole couplings", "method": {"name": "r²SCAN", "program": "dft", "known_error": "In our tests on 74 crystals, 83 quadrupole couplings of various elements lay typically 10% from the measured ones, and within 25% four times in five, though small ones can be far off."}, "notes": ["The gradients are for atoms at rest. Vzz is the tensor's principal value of largest size. A coupling is the size of eQVzz/h, for the isotope's tabulated quadrupole moment Q (Stone, IAEA, INDC(NDS)-0833, 2021)."], "caution": "Some of these results are doubtful; see the notes after them.", "structure": {"cell": {"a": 3.095, "b": 10.476, "c": 7.304}, "sites": [["Sc", "4c", 0, 0.0354, 0.25], ["Ru", "8f", 0, 0.3585, 0.0339], ["Si", "4c", 0, 0.7654, 0.25]], "relaxed_in": "r²SCAN", "starting_structure": "a calculated one from the Alexandria database"}, "values": {"sites": {"Sc": {"Vzz_1e21_V_per_m2": -1.05, "asymmetry": 0.44, "Vzz_axis": "along c", "isotope": "45Sc", "quadrupole_coupling_size_MHz": 5.59, "highest_NQR_line_MHz": 1.17}, "Ru": {"Vzz_1e21_V_per_m2": -4.47, "asymmetry": 0.71, "isotope": "101Ru", "quadrupole_coupling_size_MHz": 49.7, "highest_NQR_line_MHz": 13.8}, "Si": {"Vzz_1e21_V_per_m2": 2.74, "asymmetry": 0.59}}}, "ground_state": {"method": "r²SCAN", "program": "dft", "energy_above_hull_meV_per_atom": 42, "magnetic_order": "none"}, "notes_on_the_results": {"notes": ["At Ru and Si, a coarser mesh of k-points may change the gradient by up to a quarter, or by 0.04 × 10²¹ V/m² where it is small."]}, "run_times": {"this_property": ["r²SCAN single point with electric field gradients, 2 runs (8 atoms): 16 s (1,800 k-points) and 34 s (3,456 k-points) on 16 vCPUs."]}}